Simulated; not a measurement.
{"formula": "HfZn2Ga5", "space_group": "C2/m", "property": "optical response and colour of a metal", "method": {"name": "r²SCAN", "program": "dft", "known_error": "In our tests on 21 metals, its reflectance near 633 nm missed the measured one by 4 percentage points in the median, but by 19 to 28 in copper, TiN and AuAl₂, and in an earlier test by 38 in VN."}, "notes": ["The spectrum is that of independent particles, without local fields or spin–orbit coupling. The free electrons' damping isn't calculated, but taken as 0.1 eV. The transitions between bands are smeared by 0.1 eV, and their lifetimes, which would smooth peaks and dips, are left out.", "A reflectance is a flat surface's at normal incidence, and the colour is that of its mirror reflection in daylight. They and ε are means over polarisations. The film is free-standing and has that mean ε, and the sunlight is AM1.5G. The sphere is far smaller than the wavelength, and a value for a range is a mean over photon energy. The dip is the lowest clear local minimum from 390 to 750 nm, and its place is only rough.", "The lowest plasmon is taken as the first energy at which ε₁ rises through zero with an ε₂ under 2, or under 5 if that zero is sharp. The strongest peak of energy loss can lie far higher. Over 8 eV ε₁ often grazes zero, so the plasmon can be many eV wide, and another zero could have counted. Its energy hasn't been tested against measurement."], "values": {"unscreened_plasma_energy_of_free_electrons_eV": 5.88, "least_unscreened_plasma_energy_over_polarisations_eV": 4.47, "polarisation_of_plasmon_and_onset": "in the direction in which the crystal conducts best", "lowest_plasmon_eV": 14.46, "interband_onset_eV": null, "reflectance_percent": {"450 nm": 68, "550 nm": 66, "633 nm": 66, "650 nm": 67}, "permittivity_at_633_nm": {"ε1": -6.7, "ε2": 38}, "dip_in_reflectance": {"wavelength_nm": 570, "reflectance_percent": 66}, "interband_ε2": {"0.5 eV": 55, "0.75 eV": 51, "1 eV": 44, "1.25 eV": 47, "1.5 eV": 49, "2 eV": 37, "3 eV": 25, "5 eV": 6.2}, "plasmonic_quality_−ε1/ε2_at_633_nm": 0.18, "colour_CIELAB": {"L*": 85, "a*": 0, "b*": -2, "C*": 2}, "sunlight_absorbed_by_an_opaque_piece_percent": 31, "daylight_through_a_10_nm_film_percent": 11, "width_of_hyperbolic_range_eV": 0.0, "absorption_of_a_small_sphere_in_water_um2_per_um3": {"400 to 700 nm": 7.6, "700 to 1350 nm": 3.0}, "mean_interband_ε2_from_800_to_2500_nm": 49}, "structure": {"cell": {"a": 17.433, "b": 3.879, "c": 3.961, "beta": 93.05}, "sites": [["Hf", "2a", 0, 0, 0], ["Zn", "4i", 0.258, 0, 0.28], ["Ga", "2d", 0, 0.5, 0.5], ["Ga", "4i", 0.1267, 0, 0.5396], ["Ga", "4i", 0.3763, 0, 0.9588]], "relaxed_in": "r²SCAN", "starting_structure": "a calculated one from the Alexandria database"}, "ground_state": {"method": "r²SCAN", "program": "dft", "energy_above_hull_meV_per_atom": 72, "magnetic_order": "none"}, "notes_on_the_results": {"notes": ["The free electrons' plasma energy is 5.88 eV (6.7 along b, 6.3 at 15° from c and 4.5 at 12° from a). The plasmon is given for light polarised in the direction in which the crystal conducts best. With the transitions between bands, the lowest plasmon lies at 14.46 eV, where that polarisation's ε₁ rises through zero and ε₂, with the free electrons' part, is 0.32.", "For light polarised in the direction in which the crystal conducts best, the ε₂ of the transitions between bands is already over 1 at 0.3 eV, the lowest energy that is looked at, so no onset is given. A clear window, in which it stays under 1 just above the plasmon, is looked for only where the plasmon lies under 5 eV.", "At 633 nm, by axis, ε is −19 + 40i at 36° from a, −3.4 + 33i along b and 2.7 + 39i at 33° from c. Depending on the polarisation, the reflectance runs from 63 to 73%, a contrast of 9 points by the unrounded values.", "The absorption of a small sphere of it in water has no strong, clear peak between 0.5 and 5 eV, but rises to 45 μm² per μm³ by 5 eV. The sphere's plasmon needs ε₁ near −3.5 and a small ε₂.", "From 0.55 eV to 2.23 eV, ε₁ is negative for one polarisation and positive for another. But to count as hyperbolic it has to be larger in size than ε₂ in both, and no such range is 0.05 eV wide. Within that stretch it comes nearest at 1.02 eV, where ε is −26 + 44i along b and 32 + 56i at 3° from a.", "The remaining notes are on the crystal's structure and ground state.", "The crystal's relaxation began in space group P-1 with 8 atoms in the primitive cell, and ended within 0.03 Å of the higher symmetry of space group C2/m."]}, "run_times": {"this_property": ["r²SCAN single point with independent-particle optics (8 atoms, 484 k-points, 105 bands, k·p interpolation between the k-points): 93 s on 16 vCPUs (AMD EPYC)."]}}